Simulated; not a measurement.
{"formula": "Ba3Al2Si3", "space_group": "Cmcm", "property": "relaxed structure and formation energy", "method": {"name": "r²SCAN", "program": "dft", "known_error": "On alloys and other crystals with few anions or none in our tests, it missed measured formation enthalpies by 0.05 eV per atom and volumes by 1.5% on average. Its competing phases and elements may have used any of our builds. Put on one zero, their energies agreed within 0.13 meV per atom in nine of ten, but about one magnetic run in fifty ended in another state."}, "notes": ["A learned potential took the relaxation's first steps, and DFT finished it. No distortion of lower symmetry was looked for, except any that an order of spins or orbitals brings, so the crystal may be unstable against one.", "The hull is built from a list of measured and predicted phases of these elements, in the same method. Most of those were relaxed by a learned potential and then loosely by DFT, which in a few left the potential's cell as it was.", "The states at the Fermi level are averaged over about 0.1 eV.", "A label such as Ba1 counts that element's sites, in the structure's order.", "The formation energy is relative to bcc Ba, fcc Al and diamond Si.", "Our list of phases has no other structure of this formula, so none was compared."], "values": {"formation_energy_eV_per_atom": -0.432, "energy_above_hull_meV_per_atom": 54, "cohesive_energy_eV_per_atom": 3.84, "band_gap_eV": 0.0, "states_at_fermi_level_per_eV_per_atom": 0.2, "unenhanced_sommerfeld_coefficient_mJ_per_K2_per_mol_of_atoms": 0.46, "density_g_per_cm3": 4.04, "volume_Å3_per_atom": 28.28, "magnetic_order": "none", "dimensions_of_bonding": 3, "is_polar": false, "nearest_neighbours_Å": {"Al–Si": 2.54, "Ba–Si": 3.13}, "neighbours": {"Ba1": "4 Si (2 at 3.13 and 2 at 3.33 Å), 4 Al at 3.48 Å and 6 Ba (4 at 4.24 and 2 at 4.32 Å) [1 more Si at 4.08 Å]", "Ba2": "7 Si at 3.40 to 3.89 Å, 4 Al (2 at 3.41, 1 at 3.68 and 1 at 3.97 Å) and 4 Ba (1 at 3.66, 2 at 4.24 and 1 at 4.32 Å)", "Al": "4 Si (1 at 2.54, 2 at 2.61 and 1 at 2.64 Å), 6 Ba at 3.41 to 3.97 Å and 2 Al at 3.73 Å", "Si1": "2 Al at 2.64 Å (125° apart) and 6 Ba (2 at 3.33 and 4 at 3.45 Å) [1 more Ba at 4.08 Å]", "Si2": "3 Al (1 at 2.54 and 2 at 2.61 Å), 6 Ba at 3.13 to 3.89 Å and 2 Si at 3.55 Å"}, "lowest_mixture_of_other_formulas": [{"formula": "BaAlSi", "space_group": "P-6m2", "share_of_atoms": 0.75, "formation_energy_eV_per_atom": -0.471, "structure_is_by_analogy": true}, {"formula": "BaSi", "space_group": "Cmcm", "share_of_atoms": 0.25, "formation_energy_eV_per_atom": -0.531, "structure_is_from": "the Materials Project"}], "energy_above_that_mixture_meV_per_atom": 54}, "structure": {"cell": {"a": 4.589, "b": 12.981, "c": 15.193}, "sites": [["Ba", "4c", 0, 0.1423, 0.25], ["Ba", "8f", 0, 0.4276, 0.1034], ["Al", "8f", 0, 0.2666, 0.5959], ["Si", "4c", 0, 0.8279, 0.25], ["Si", "8f", 0, 0.1592, 0.0442]], "relaxed_in": "r²SCAN", "before_relaxation": {"source": "a calculated one from the Alexandria database", "space_group": "Cmcm", "cell": {"a": 4.612, "b": 12.993, "c": 15.229}, "sites": [["Ba", "4c", 0, 0.1407, 0.25], ["Ba", "8f", 0, 0.4262, 0.1041], ["Al", "8f", 0, 0.2684, 0.5977], ["Si", "4c", 0, 0.8287, 0.25], ["Si", "8f", 0, 0.1611, 0.0431]]}}, "notes_on_the_results": {"notes": ["The relaxed crystal is itself among the listed phases, one from Alexandria.", "No moments survive from a start with parallel spins.", "It has no gap, as the valence and conduction bands overlap, by at least 0.34 eV."]}, "run_times": {"relaxation_and_ground_state": ["The learned potential PET-MAD, first guess at the structure, which DFT may not use (16 atoms): 12 s on 4 vCPUs (AMD EPYC).", "r²SCAN single point, 2 runs (16 atoms): 12 s (80 k-points, light settings) and 21 s (24 k-points, spin-polarised) on 4 vCPUs (AMD EPYC).", "r²SCAN single point, 2 runs (16 atoms): 10 s (80 k-points, spin-polarised, light settings) and 14 s (192 k-points) on 16 vCPUs (AMD EPYC).", "r²SCAN relaxation (16 atoms, 96 k-points, 9 steps): 19 s on 16 vCPUs (AMD EPYC).", "r²SCAN single point with band energies, 3 runs (16 atoms, 108 k-points): from 6 s (bands at 11 k-points) to 16 s (bands at 118 k-points) on 16 vCPUs (AMD EPYC), summing to 31 s.", "Together these used 23 vCPU-minutes."]}}